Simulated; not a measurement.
{"formula": "C6H8FeKN3O10", "space_group": "P2/c", "property": "effective masses", "method": {"name": "r²SCAN+U+rVV10 without spin–orbit coupling or phonons, as the bare bands' conductivity masses, averaged over each edge's carriers at 300 K", "program": "The DFT code and BoltzTraP2 26.3.1"}, "notes": ["The layers lie in the ab plane.", "A carrier's mass is the harmonic mean over directions.", "The distance to the next band is the least at one k-point, among the states within 0.1 eV of the edge.", "The moments are held in their order, which a real crystal may have lost at 300 K. Another order, even of nearly the same energy, can halve or double a heavy mass.", "Values are capped at 50 mₑ. A heavier mass is only rough, and the interpolation's noise can make it far too light.", "These masses can depend strongly on the U, and with the same U two codes differed by a quarter in one of our tests. Real carriers in such a crystal may hop as small polarons, which are left out.", "The remaining notes are on the crystal's structure and ground state.", "In our tests on oxides, the gap in r²SCAN with a U missed measured ones by 0.5 eV on average, and was about as often too wide as too narrow.", "r²SCAN+U+rVV10 can choose the wrong magnetic order, or give one to a crystal that really has none."], "caution": "Some of these results are doubtful; see the notes after them.", "structure": {"cell": {"a": 6.964, "b": 8.782, "c": 10.101, "beta": 106.57}, "sites": [["K", "2e", 0, 0.06, 0.25], ["Fe", "2f", 0.5, 0.929, 0.25], ["C", "2f", 0.5, 0.2176, 0.25], ["C", "2f", 0.5, 0.3892, 0.25], ["C", "4g", 0.2844, 0.2952, 0.8973], ["C", "4g", 0.3972, 0.39, 0.8189], ["O", "4g", 0.1123, 0.288, 0.4363], ["O", "4g", 0.1982, 0.3631, 0.971], ["O", "4g", 0.2459, 0.0461, 0.5782], ["O", "4g", 0.2941, 0.1526, 0.8776], ["O", "4g", 0.4007, 0.149, 0.3178], ["N", "2f", 0.5, 0.6905, 0.25], ["N", "4g", 0.3911, 0.4598, 0.3212], ["H", "4g", 0.007, 0.3359, 0.468], ["H", "4g", 0.1963, 0.3646, 0.4107], ["H", "4g", 0.2053, 0.1426, 0.525], ["H", "4g", 0.2686, 0.03, 0.013]], "relaxed_in": "r²SCAN+U+rVV10 (U = 2.5 eV on Fe)", "starting_structure": "a measured one from the Crystallography Open Database"}, "values": {"electron_mass_mₑ": 2.9, "electron_masses_by_direction_mₑ": {"along c": 1.7, "along b": 2.5, "normal to the bc plane": 37}, "electron_mass_within_layers_mₑ": 4.2, "electron_density_of_states_mass_mₑ": 3.2, "effective_density_of_conduction_states_at_300_K_per_cm3": 1.4e+20, "distance_to_the_next_conduction_band_of_its_spin_eV": 0.1, "hole_mass_mₑ": "over 50", "hole_masses_by_direction_mₑ": {"along c": "over 50", "along b": "over 50", "normal to the bc plane": "over 50"}, "hole_mass_within_layers_mₑ": "over 50", "hole_density_of_states_mass_mₑ": 18, "effective_density_of_valence_states_at_300_K_per_cm3": 2e+21, "distance_to_the_next_valence_band_of_its_spin_eV": 0.0}, "ground_state": {"method": "r²SCAN+U+rVV10", "program": "dft", "energy_above_hull_meV_per_atom": 115, "magnetic_order": "antiferromagnetic"}, "notes_on_the_results": {"notes": ["Holes: 56 mₑ along c, 390 along b and 16000 normal to the bc plane, with a harmonic mean of 150. Within the layers the mass runs from 390 mₑ along b to 660 along a, with a harmonic mean of 490. Their density-of-states mass, with all bands and valleys, is 18.3 mₑ. At the edge's own wavevector, the next band of its spin lies 0.03 eV lower. Among the states within 0.1 eV of the edge, that vertical distance falls to zero.", "The magnetic cell is twice as large as the crystal's primitive cell. That folds the bands, so the next band can be the same one, brought from another wavevector."], "on_the_method": {"known_error": "We have no test on magnets or on bands as narrow as its holes', whose masses depend strongly on the functional and the U, and whose real carriers often hop as small polarons."}}, "run_times": {"this_property": ["r²SCAN+U+rVV10 single point with band energies, 7 runs (116 atoms, 36 k-points, spin-polarised): from 1.8 min (bands at 17 k-points) to 7.8 min (bands at 160 k-points) on 16 vCPUs (AMD EPYC), summing to 42 min.", "BoltzTraP2, band interpolation and Boltzmann transport (116 atoms, 20 bands, 177 irreducible k-points): 5 s on 4 vCPUs (AMD EPYC).", "Together these used 11 vCPU-hours."]}}